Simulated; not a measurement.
{"material": "amorphous Si₀.₆Sr₀.₄O₁.₆ on 4H-SiC", "family": "amorphous insulators on GaN and silicon carbide", "design": {"channel": "4H-SiC", "host": "Si", "guest": "Sr", "share": 0.4, "nitrogen": 0}, "what": "one periodic stack of amorphous Si₀.₆Sr₀.₄O₁.₆ and 4H-SiC(0001), with two interfaces", "formula": "Sr16C120H24O76Si144", "method": "Quenched from the melt with the learned potential PET-MAD, and partly relaxed in r²SCAN with the channel's inner planes held. The barriers use this stack's line-up, HSE06 edges for the channel, and dielectric-dependent PBE0 edges for the vibrating glass. The channel is two mirrored halves, whose backs are capped with hydrogen and face each other across a gap.", "check_against_measurements": {"summary": "Barriers for holes were compared with 18 photoemission values from three groups, mostly of simple oxides on GaN. A change of insulator within one group's values was 0.63 eV off, against 1.03 eV for predicting no change, but among the metal oxides alone it was hardly better than predicting no change. Barriers for electrons failed the same check (1.6 eV off, no better than no change), and oxynitrides, the interface's own dipole and the other properties are unchecked.", "properties": {"barrier for holes": {"bar": "missed, with an error in a change of 0.63 eV, where 0.5 was allowed and predicting no change gives 1.03", "least_change_taken_as_resolved": "0.65 eV"}}, "failed": {"barrier for electrons": "an error in a change of 1.63 eV, against a bar of 0.50 and 1.60 for predicting no change"}}, "known_limit": "Against 12 measured cases on GaN and SiC, ten of this method's conduction edges were within about 0.8 eV, as often high as low. MgO's was about 3 eV too low, and that of an oxide of Al and Ti 1.5 eV too high. So a change in the barrier for electrons between insulators was no better than predicting none.", "caveats": ["By our own rule, a cell is partly crystallised if its cations' strongest Bragg peak is over half a perfect crystal's. Glassy ones have 0.15 to 0.4 of it, and some lie between.", "The hybrid's gaps of these glasses can miss those of real films by about 2 eV either way. Silica's is 9.9 eV against a measured 8.9 (Afanas'ev and Stesmans, 2000), and MgO's barriers on GaN are 2.3 eV for holes and 0.1 for electrons, against a measured 1.2 and 2.8 (Supardan and colleagues, 2019)."], "against_photoemission": "This very pair wasn't compared. In the check's SiO₂ on 4H-SiC, the insulator's conduction edge over the channel's valence edge is 0.13 eV above one group's measured value, and the barrier for holes is 0.88 eV above one group's measured value. This design may miss by another amount.", "quench_ps": 13.8, "partly_crystallised": false, "strongest_bragg_peak_of_the_cations": 0.18, "barriers_ev": {"electrons": 2.197, "holes": 2.382}, "r2scan_gap_at_one_k_point_ev": 2.18, "largest_force_left_ev_angstrom": 0.078, "structure_from_learned_potential": {"lattice_angstrom": [[9.228, 5.328, 0.0], [-9.228, 5.328, 0.0], [0.0, 0.0, 48.268]], "sites_fractional": [["Si", 0.9985, 0.5058, 0.5655], ["Si", 0.1633, 0.8362, 0.5681], ["Si", 0.9995, 0.0023, 0.5677], ["Si", 0.1637, 0.3386, 0.5661], ["Si", 0.3313, 0.6679, 0.5711], ["Si", 0.3342, 0.1724, 0.5666], ["Si", 0.4997, 0.5049, 0.57], ["Si", 0.663, 0.8383, 0.5712], ["Si", 0.4985, 0.0033, 0.5671], ["Si", 0.6647, 0.3373, 0.5665], ["Si", 0.833, 0.6739, 0.5671], ["Si", 0.8348, 0.1738, 0.5681], ["C", 0.1675, 0.6719, 0.5554], ["C", 0.3309, 0.0023, 0.5548], ["C", 0.1658, 0.1705, 0.5553], ["C", 0.3329, 0.5037, 0.5555], ["C", 0.4971, 0.8356, 0.5561], ["C", 0.4995, 0.3385, 0.5541], ["C", 0.6653, 0.6722, 0.5558], ["C", 0.8325, 0.0045, 0.5564], ["C", 0.6668, 0.1696, 0.5547], ["C", 0.8306, 0.5048, 0.5547], ["C", 1.0, 0.8373, 0.5537], ["C", 0.9979, 0.3374, 0.5531], ["Si", 0.1677, 0.668, 0.5159], ["Si", 0.3327, 0.9998, 0.5155], ["Si", 0.1665, 0.1672, 0.5156], ["Si", 0.3337, 0.5013, 0.5162], ["Si", 0.4994, 0.8332, 0.5165], ["Si", 0.4999, 0.3347, 0.5154], ["Si", 0.666, 0.6678, 0.5164], ["Si", 0.8326, 0.0003, 0.5164], ["Si", 0.6668, 0.1667, 0.5155], ["Si", 0.8324, 0.5009, 0.5153], ["Si", 0.9999, 0.8339, 0.5152], ["Si", 0.9996, 0.3337, 0.5148], ["C", 0.1667, 0.5, 0.5027], ["C", 0.3333, 0.8333, 0.5027], ["C", 0.1667, 1.0, 0.5027], ["C", 0.3333, 0.3333, 0.5027], ["C", 0.5, 0.6667, 0.5027], ["C", 0.5, 0.1667, 0.5027], ["C", 0.6667, 0.5, 0.5027], ["C", 0.8333, 0.8333, 0.5027], ["C", 0.6667, 1.0, 0.5027], ["C", 0.8333, 0.3333, 0.5027], ["C", 0.0, 0.6667, 0.5027], ["C", 0.0, 0.1667, 0.5027], ["Si", 0.1667, 0.5, 0.4634], ["Si", 0.3333, 0.8333, 0.4634], ["Si", 0.1667, 1.0, 0.4634], ["Si", 0.3333, 0.3333, 0.4634], ["Si", 0.5, 0.6667, 0.4634], ["Si", 0.5, 0.1667, 0.4634], ["Si", 0.6667, 0.5, 0.4634], ["Si", 0.8333, 0.8333, 0.4634], ["Si", 0.6667, 1.0, 0.4634], ["Si", 0.8333, 0.3333, 0.4634], ["Si", 0.0, 0.6667, 0.4634], ["Si", 0.0, 0.1667, 0.4634], ["C", 0.1667, 0.6667, 0.4504], ["C", 0.3333, 0.0, 0.4504], ["C", 0.1667, 0.1667, 0.4504], ["C", 0.3333, 0.5, 0.4504], ["C", 0.5, 0.8333, 0.4504], ["C", 0.5, 0.3333, 0.4504], ["C", 0.6667, 0.6667, 0.4504], ["C", 0.8333, 0.0, 0.4504], ["C", 0.6667, 0.1667, 0.4504], ["C", 0.8333, 0.5, 0.4504], ["C", 0.0, 0.8333, 0.4504], ["C", 0.0, 0.3333, 0.4504], ["Si", 0.1667, 0.6667, 0.4112], ["Si", 0.3333, 0.0, 0.4112], ["Si", 0.1667, 0.1667, 0.4112], ["Si", 0.3333, 0.5, 0.4112], ["Si", 0.5, 0.8333, 0.4112], ["Si", 0.5, 0.3333, 0.4112], ["Si", 0.6667, 0.6667, 0.4112], ["Si", 0.8333, 0.0, 0.4112], ["Si", 0.6667, 0.1667, 0.4112], ["Si", 0.8333, 0.5, 0.4112], ["Si", 0.0, 0.8333, 0.4112], ["Si", 0.0, 0.3333, 0.4112], ["C", 1.0, 0.5, 0.3983], ["C", 0.1667, 0.8333, 0.3983], ["C", 0.0, 0.0, 0.3983], ["C", 0.1667, 0.3333, 0.3983], ["C", 0.3333, 0.6667, 0.3983], ["C", 0.3333, 0.1667, 0.3983], ["C", 0.5, 0.5, 0.3983], ["C", 0.6667, 0.8333, 0.3983], ["C", 0.5, 1.0, 0.3983], ["C", 0.6667, 0.3333, 0.3983], ["C", 0.8333, 0.6667, 0.3983], ["C", 0.8333, 0.1667, 0.3983], ["Si", 1.0, 0.5, 0.3591], ["Si", 0.1667, 0.8333, 0.3591], ["Si", 0.0, 0.0, 0.3591], ["Si", 0.1667, 0.3333, 0.3591], ["Si", 0.3333, 0.6667, 0.3591], ["Si", 0.3333, 0.1667, 0.3591], ["Si", 0.5, 0.5, 0.3591], ["Si", 0.6667, 0.8333, 0.3591], ["Si", 0.5, 1.0, 0.3591], ["Si", 0.6667, 0.3333, 0.3591], ["Si", 0.8333, 0.6667, 0.3591], ["Si", 0.8333, 0.1667, 0.3591], ["C", 0.1667, 0.6667, 0.346], ["C", 0.3333, 0.0, 0.346], ["C", 0.1667, 0.1667, 0.346], ["C", 0.3333, 0.5, 0.346], ["C", 0.5, 0.8333, 0.346], ["C", 0.5, 0.3333, 0.346], ["C", 0.6667, 0.6667, 0.346], ["C", 0.8333, 0.0, 0.346], ["C", 0.6667, 0.1667, 0.346], ["C", 0.8333, 0.5, 0.346], ["C", 0.0, 0.8333, 0.346], ["C", 0.0, 0.3333, 0.346], ["H", 0.1667, 0.6667, 0.3239], ["H", 0.3333, 0.0, 0.3239], ["H", 0.1667, 0.1667, 0.3239], ["H", 0.3333, 0.5, 0.3239], ["H", 0.5, 0.8333, 0.3239], ["H", 0.5, 0.3333, 0.3239], ["H", 0.6667, 0.6667, 0.3239], ["H", 0.8333, 0.0, 0.3239], ["H", 0.6667, 0.1667, 0.3239], ["H", 0.8333, 0.5, 0.3239], ["H", 0.0, 0.8333, 0.3239], ["H", 0.0, 0.3333, 0.3239], ["Si", 0.0022, 0.5028, 0.9998], ["Si", 0.1651, 0.832, 0.0022], ["Si", 0.9991, 0.9984, 0.0015], ["Si", 0.1642, 0.3294, 0.9996], ["Si", 0.3283, 0.6675, 0.9992], ["Si", 0.333, 0.1644, 0.0011], ["Si", 0.5005, 0.4989, 0.0008], ["Si", 0.6653, 0.8285, 0.0002], ["Si", 0.4988, 0.9994, 0.0003], ["Si", 0.6629, 0.329, 0.9995], ["Si", 0.8303, 0.6657, 0.0017], ["Si", 0.8365, 0.1645, 0.9993], ["C", 0.1655, 0.666, 0.0145], ["C", 0.3327, 0.9985, 0.014], ["C", 0.1668, 0.1655, 0.0135], ["C", 0.3314, 0.4995, 0.0113], ["C", 0.4987, 0.8318, 0.0118], ["C", 0.4993, 0.3322, 0.0134], ["C", 0.6646, 0.6645, 0.0147], ["C", 0.8311, 0.997, 0.0132], ["C", 0.6687, 0.1653, 0.0123], ["C", 0.8313, 0.4971, 0.0118], ["C", 0.9981, 0.8321, 0.0136], ["C", 0.9998, 0.3339, 0.0125], ["Si", 0.1667, 0.6663, 0.0528], ["Si", 0.3334, 0.9998, 0.0527], ["Si", 0.1669, 0.1667, 0.0524], ["Si", 0.3326, 0.4999, 0.0516], ["Si", 0.4996, 0.8331, 0.0518], ["Si", 0.5001, 0.3334, 0.0524], ["Si", 0.6663, 0.6664, 0.0529], ["Si", 0.8326, 0.9995, 0.0523], ["Si", 0.6675, 0.1666, 0.0519], ["Si", 0.8327, 0.499, 0.0519], ["Si", 0.9996, 0.8333, 0.0527], ["Si", 0.9999, 0.3336, 0.0519], ["C", 0.1667, 0.5, 0.0651], ["C", 0.3333, 0.8333, 0.0651], ["C", 0.1667, 1.0, 0.0651], ["C", 0.3333, 0.3333, 0.0651], ["C", 0.5, 0.6667, 0.0651], ["C", 0.5, 0.1667, 0.0651], ["C", 0.6667, 0.5, 0.0651], ["C", 0.8333, 0.8333, 0.0651], ["C", 0.6667, 1.0, 0.0651], ["C", 0.8333, 0.3333, 0.0651], ["C", 0.0, 0.6667, 0.0651], ["C", 0.0, 0.1667, 0.0651], ["Si", 0.1667, 0.5, 0.1043], ["Si", 0.3333, 0.8333, 0.1043], ["Si", 0.1667, 1.0, 0.1043], ["Si", 0.3333, 0.3333, 0.1043], ["Si", 0.5, 0.6667, 0.1043], ["Si", 0.5, 0.1667, 0.1043], ["Si", 0.6667, 0.5, 0.1043], ["Si", 0.8333, 0.8333, 0.1043], ["Si", 0.6667, 1.0, 0.1043], ["Si", 0.8333, 0.3333, 0.1043], ["Si", 0.0, 0.6667, 0.1043], ["Si", 0.0, 0.1667, 0.1043], ["C", 0.1667, 0.6667, 0.1174], ["C", 0.3333, 0.0, 0.1174], ["C", 0.1667, 0.1667, 0.1174], ["C", 0.3333, 0.5, 0.1174], ["C", 0.5, 0.8333, 0.1174], ["C", 0.5, 0.3333, 0.1174], ["C", 0.6667, 0.6667, 0.1174], ["C", 0.8333, 0.0, 0.1174], ["C", 0.6667, 0.1667, 0.1174], ["C", 0.8333, 0.5, 0.1174], ["C", 0.0, 0.8333, 0.1174], ["C", 0.0, 0.3333, 0.1174], ["Si", 0.1667, 0.6667, 0.1565], ["Si", 0.3333, 0.0, 0.1565], ["Si", 0.1667, 0.1667, 0.1565], ["Si", 0.3333, 0.5, 0.1565], ["Si", 0.5, 0.8333, 0.1565], ["Si", 0.5, 0.3333, 0.1565], ["Si", 0.6667, 0.6667, 0.1565], ["Si", 0.8333, 0.0, 0.1565], ["Si", 0.6667, 0.1667, 0.1565], ["Si", 0.8333, 0.5, 0.1565], ["Si", 0.0, 0.8333, 0.1565], ["Si", 0.0, 0.3333, 0.1565], ["C", 1.0, 0.5, 0.1694], ["C", 0.1667, 0.8333, 0.1694], ["C", 0.0, 0.0, 0.1694], ["C", 0.1667, 0.3333, 0.1694], ["C", 0.3333, 0.6667, 0.1694], ["C", 0.3333, 0.1667, 0.1694], ["C", 0.5, 0.5, 0.1694], ["C", 0.6667, 0.8333, 0.1694], ["C", 0.5, 1.0, 0.1694], ["C", 0.6667, 0.3333, 0.1694], ["C", 0.8333, 0.6667, 0.1694], ["C", 0.8333, 0.1667, 0.1694], ["Si", 1.0, 0.5, 0.2087], ["Si", 0.1667, 0.8333, 0.2087], ["Si", 0.0, 0.0, 0.2087], ["Si", 0.1667, 0.3333, 0.2087], ["Si", 0.3333, 0.6667, 0.2087], ["Si", 0.3333, 0.1667, 0.2087], ["Si", 0.5, 0.5, 0.2087], ["Si", 0.6667, 0.8333, 0.2087], ["Si", 0.5, 1.0, 0.2087], ["Si", 0.6667, 0.3333, 0.2087], ["Si", 0.8333, 0.6667, 0.2087], ["Si", 0.8333, 0.1667, 0.2087], ["C", 0.1667, 0.6667, 0.2217], ["C", 0.3333, 0.0, 0.2217], ["C", 0.1667, 0.1667, 0.2217], ["C", 0.3333, 0.5, 0.2217], ["C", 0.5, 0.8333, 0.2217], ["C", 0.5, 0.3333, 0.2217], ["C", 0.6667, 0.6667, 0.2217], ["C", 0.8333, 0.0, 0.2217], ["C", 0.6667, 0.1667, 0.2217], ["C", 0.8333, 0.5, 0.2217], ["C", 0.0, 0.8333, 0.2217], ["C", 0.0, 0.3333, 0.2217], ["H", 0.1667, 0.6667, 0.2439], ["H", 0.3333, 0.0, 0.2439], ["H", 0.1667, 0.1667, 0.2439], ["H", 0.3333, 0.5, 0.2439], ["H", 0.5, 0.8333, 0.2439], ["H", 0.5, 0.3333, 0.2439], ["H", 0.6667, 0.6667, 0.2439], ["H", 0.8333, 0.0, 0.2439], ["H", 0.6667, 0.1667, 0.2439], ["H", 0.8333, 0.5, 0.2439], ["H", 0.0, 0.8333, 0.2439], ["H", 0.0, 0.3333, 0.2439], ["O", 0.1533, 0.3799, 0.7933], ["O", 0.7027, 0.0119, 0.8516], ["Si", 0.4602, 0.2737, 0.6669], ["O", 0.0803, 0.888, 0.827], ["Sr", 0.3103, 0.9283, 0.8923], ["O", 0.0308, 0.7692, 0.707], ["O", 0.3763, 0.1904, 0.8667], ["Si", 0.5916, 0.3236, 0.7461], ["O", 0.8205, 0.9945, 0.6994], ["O", 0.519, 0.4209, 0.7402], ["Sr", 0.9663, 0.8307, 0.9267], ["O", 0.2399, 0.7221, 0.7276], ["O", 0.9569, 0.2582, 0.849], ["O", 0.136, 0.3365, 0.6003], ["Sr", 0.6355, 0.7483, 0.7825], ["O", 0.5876, 0.3127, 0.7806], ["O", 0.5908, 0.0267, 0.7023], ["O", 0.9625, 0.831, 0.6474], ["O", 0.6893, 0.6503, 0.9218], ["Si", 0.646, 0.896, 0.7024], ["Si", 0.0913, 0.3303, 0.7608], ["O", 0.6373, 0.5211, 0.8162], ["O", 0.0186, 0.1319, 0.9205], ["O", 0.4764, 0.1519, 0.9206], ["Si", 0.1843, 0.7766, 0.7022], ["O", 0.4566, 0.7717, 0.859], ["Si", 0.407, 0.5987, 0.8563], ["O", 0.9651, 0.0276, 0.8557], ["O", 0.6467, 0.3186, 0.6006], ["Si", 0.0009, 0.3578, 0.6121], ["O", 0.155, 0.8176, 0.9683], ["Sr", 0.4245, 0.8384, 0.6396], ["O", 0.5576, 0.4472, 0.6626], ["O", 0.8108, 0.7627, 0.8439], ["Si", 0.6819, 0.3941, 0.8078], ["O", 0.7527, 0.3906, 0.7347], ["Si", 0.6939, 0.5929, 0.8477], ["O", 0.534, 0.885, 0.8071], ["O", 0.857, 0.207, 0.6025], ["Sr", 0.7927, 0.5399, 0.6946], ["O", 0.3542, 0.1767, 0.6008], ["O", 0.1541, 0.7164, 0.9211], ["O", 0.6628, 0.8019, 0.9664], ["Si", 0.178, 0.9817, 0.8008], ["O", 0.0011, 0.0102, 0.9674], ["Si", 0.2657, 0.5566, 0.7991], ["O", 0.3735, 0.5505, 0.8235], ["O", 0.8776, 0.8753, 0.7692], ["Sr", 0.0538, 0.0004, 0.687], ["O", 0.8631, 0.1584, 0.9656], ["Sr", 0.1479, 0.2471, 0.8787], ["Sr", 0.5715, 0.3987, 0.8992], ["Si", 0.4405, 0.1483, 0.8405], ["O", 0.8588, 0.038, 0.8084], ["O", 0.9517, 0.1609, 0.7616], ["O", 0.4959, 0.0291, 0.6017], ["Sr", 0.674, 0.6886, 0.6366], ["O", 0.7607, 0.5145, 0.8655], ["O", 0.1433, 0.8378, 0.6027], ["Si", 0.9997, 0.841, 0.6153], ["O", 0.0299, 0.4259, 0.7487], ["O", 0.0491, 0.8635, 0.8802], ["Si", 0.8687, 0.0925, 0.8401], ["O", 0.2897, 0.2128, 0.6676], ["O", 0.3127, 0.9566, 0.6978], ["O", 0.5226, 0.5147, 0.9668], ["O", 0.1764, 0.6316, 0.8084], ["O", 0.3721, 0.6181, 0.7727], ["Si", 0.0058, 0.1555, 0.9521], ["O", 0.118, 0.0901, 0.7906], ["Si", 0.5003, 0.1794, 0.6121], ["O", 0.1808, 0.6919, 0.672], ["Sr", 0.8535, 0.2379, 0.7179], ["O", 0.8509, 0.47, 0.8049], ["O", 0.4961, 0.1737, 0.6449], ["O", 0.5667, 0.7887, 0.676], ["O", 0.3259, 0.6637, 0.6043], ["O", 0.337, 0.11, 0.8132], ["Si", 0.6634, 0.6579, 0.9535], ["O", 0.8557, 0.6963, 0.6013], ["Si", 0.5396, 0.9168, 0.839], ["O", 0.5005, 0.5045, 0.6032], ["Si", 0.9483, 0.0334, 0.7809], ["O", 0.5476, 0.575, 0.8633], ["O", 0.4502, 0.0019, 0.8486], ["Si", 0.9775, 0.8813, 0.8525], ["O", 0.4927, 0.1368, 0.7404], ["Sr", 0.9931, 0.4983, 0.8448], ["O", 0.6352, 0.3037, 0.9656], ["O", 0.047, 0.4049, 0.6436], ["Si", 0.1003, 0.5068, 0.6726], ["Si", 0.4896, 0.1568, 0.953], ["O", 0.2156, 0.3234, 0.7438], ["O", 0.5285, 0.2367, 0.694], ["Si", 0.4748, 0.0798, 0.7079], ["Sr", 0.3071, 0.4115, 0.6386], ["O", 0.3498, 0.1609, 0.9673], ["O", 0.9921, 0.4929, 0.5993], ["O", 0.6042, 0.2699, 0.8319], ["O", 0.194, 0.8868, 0.7779], ["Sr", 0.3763, 0.5593, 0.7214], ["O", 0.1453, 0.3011, 0.966], ["O", 0.0232, 0.5314, 0.966], ["O", 0.5855, 0.8176, 0.7324], ["O", 0.3046, 0.6774, 0.9656], ["Sr", 0.4047, 0.8751, 0.7644], ["Sr", 0.0131, 0.6269, 0.7647], ["O", 0.4934, 0.0166, 0.9665], ["O", 0.2743, 0.5015, 0.8756], ["O", 0.2272, 0.4781, 0.6816], ["O", 0.6555, 0.8441, 0.6043], ["Sr", 0.3572, 0.33, 0.7825], ["Si", 0.1618, 0.6804, 0.9524], ["O", 0.8142, 0.6712, 0.9679], ["O", 0.9505, 0.4487, 0.6886], ["O", 0.0077, 0.9869, 0.6016]]}, "structure_after_r2scan": {"lattice_angstrom": [[9.228, 5.328, 0.0], [-9.228, 5.328, 0.0], [0.0, 0.0, 48.268]], "sites_fractional": [["Si", 0.0, 0.5042, 0.5655], ["Si", 0.1647, 0.8347, 0.5674], ["Si", 0.0002, 0.0003, 0.5677], ["Si", 0.1654, 0.3373, 0.5658], ["Si", 0.3315, 0.6669, 0.5702], ["Si", 0.3358, 0.1705, 0.5667], ["Si", 0.5001, 0.5024, 0.5699], ["Si", 0.6634, 0.8352, 0.5712], ["Si", 0.4998, 0.0017, 0.5663], ["Si", 0.6658, 0.3354, 0.5663], ["Si", 0.8347, 0.6723, 0.5668], ["Si", 0.8359, 0.172, 0.5678], ["C", 0.1674, 0.6703, 0.5549], ["C", 0.3321, 0.0012, 0.5546], ["C", 0.1672, 0.1689, 0.5555], ["C", 0.3341, 0.5023, 0.5553], ["C", 0.4988, 0.8345, 0.5557], ["C", 0.5002, 0.3367, 0.5542], ["C", 0.6662, 0.6699, 0.5559], ["C", 0.8331, 0.0024, 0.5565], ["C", 0.6683, 0.1686, 0.5544], ["C", 0.8319, 0.5032, 0.5547], ["C", 0.0007, 0.8361, 0.5535], ["C", 0.9992, 0.3361, 0.553], ["Si", 0.1675, 0.6676, 0.5158], ["Si", 0.3327, 0.9996, 0.5155], ["Si", 0.167, 0.1669, 0.5157], ["Si", 0.334, 0.5009, 0.5161], ["Si", 0.4998, 0.833, 0.5164], ["Si", 0.4999, 0.3344, 0.5155], ["Si", 0.6661, 0.6673, 0.5165], ["Si", 0.8327, 0.9998, 0.5165], ["Si", 0.6673, 0.1666, 0.5154], ["Si", 0.8326, 0.5005, 0.5154], ["Si", 0.9999, 0.8336, 0.5151], ["Si", 0.9998, 0.3336, 0.5148], ["C", 0.1667, 0.5, 0.5027], ["C", 0.3333, 0.8333, 0.5027], ["C", 0.1667, 1.0, 0.5027], ["C", 0.3333, 0.3333, 0.5027], ["C", 0.5, 0.6667, 0.5027], ["C", 0.5, 0.1667, 0.5027], ["C", 0.6667, 0.5, 0.5027], ["C", 0.8333, 0.8333, 0.5027], ["C", 0.6667, 1.0, 0.5027], ["C", 0.8333, 0.3333, 0.5027], ["C", 0.0, 0.6667, 0.5027], ["C", 0.0, 0.1667, 0.5027], ["Si", 0.1667, 0.5, 0.4634], ["Si", 0.3333, 0.8333, 0.4634], ["Si", 0.1667, 1.0, 0.4634], ["Si", 0.3333, 0.3333, 0.4634], ["Si", 0.5, 0.6667, 0.4634], ["Si", 0.5, 0.1667, 0.4634], ["Si", 0.6667, 0.5, 0.4634], ["Si", 0.8333, 0.8333, 0.4634], ["Si", 0.6667, 1.0, 0.4634], ["Si", 0.8333, 0.3333, 0.4634], ["Si", 0.0, 0.6667, 0.4634], ["Si", 0.0, 0.1667, 0.4634], ["C", 0.1667, 0.6667, 0.4504], ["C", 0.3333, 0.0, 0.4504], ["C", 0.1667, 0.1667, 0.4504], ["C", 0.3333, 0.5, 0.4504], ["C", 0.5, 0.8333, 0.4504], ["C", 0.5, 0.3333, 0.4504], ["C", 0.6667, 0.6667, 0.4504], ["C", 0.8333, 0.0, 0.4504], ["C", 0.6667, 0.1667, 0.4504], ["C", 0.8333, 0.5, 0.4504], ["C", 0.0, 0.8333, 0.4504], ["C", 0.0, 0.3333, 0.4504], ["Si", 0.1667, 0.6667, 0.4112], ["Si", 0.3333, 0.0, 0.4112], ["Si", 0.1667, 0.1667, 0.4112], ["Si", 0.3333, 0.5, 0.4112], ["Si", 0.5, 0.8333, 0.4112], ["Si", 0.5, 0.3333, 0.4112], ["Si", 0.6667, 0.6667, 0.4112], ["Si", 0.8333, 0.0, 0.4112], ["Si", 0.6667, 0.1667, 0.4112], ["Si", 0.8333, 0.5, 0.4112], ["Si", 0.0, 0.8333, 0.4112], ["Si", 0.0, 0.3333, 0.4112], ["C", 1.0, 0.5, 0.3983], ["C", 0.1667, 0.8333, 0.3983], ["C", 0.0, 0.0, 0.3983], ["C", 0.1667, 0.3333, 0.3983], ["C", 0.3333, 0.6667, 0.3983], ["C", 0.3333, 0.1667, 0.3983], ["C", 0.5, 0.5, 0.3983], ["C", 0.6667, 0.8333, 0.3983], ["C", 0.5, 1.0, 0.3983], ["C", 0.6667, 0.3333, 0.3983], ["C", 0.8333, 0.6667, 0.3983], ["C", 0.8333, 0.1667, 0.3983], ["Si", 1.0, 0.5, 0.3591], ["Si", 0.1667, 0.8333, 0.3591], ["Si", 0.0, 0.0, 0.3591], ["Si", 0.1667, 0.3333, 0.3591], ["Si", 0.3333, 0.6667, 0.3591], ["Si", 0.3333, 0.1667, 0.3591], ["Si", 0.5, 0.5, 0.3591], ["Si", 0.6667, 0.8333, 0.3591], ["Si", 0.5, 1.0, 0.3591], ["Si", 0.6667, 0.3333, 0.3591], ["Si", 0.8333, 0.6667, 0.3591], ["Si", 0.8333, 0.1667, 0.3591], ["C", 0.1667, 0.6667, 0.346], ["C", 0.3333, 0.0, 0.346], ["C", 0.1667, 0.1667, 0.346], ["C", 0.3333, 0.5, 0.346], ["C", 0.5, 0.8333, 0.346], ["C", 0.5, 0.3333, 0.346], ["C", 0.6667, 0.6667, 0.346], ["C", 0.8333, 0.0, 0.346], ["C", 0.6667, 0.1667, 0.346], ["C", 0.8333, 0.5, 0.346], ["C", 0.0, 0.8333, 0.346], ["C", 0.0, 0.3333, 0.346], ["H", 0.1667, 0.6667, 0.3239], ["H", 0.3333, 0.0, 0.3239], ["H", 0.1667, 0.1667, 0.3239], ["H", 0.3333, 0.5, 0.3239], ["H", 0.5, 0.8333, 0.3239], ["H", 0.5, 0.3333, 0.3239], ["H", 0.6667, 0.6667, 0.3239], ["H", 0.8333, 0.0, 0.3239], ["H", 0.6667, 0.1667, 0.3239], ["H", 0.8333, 0.5, 0.3239], ["H", 0.0, 0.8333, 0.3239], ["H", 0.0, 0.3333, 0.3239], ["Si", 0.0028, 0.5007, 0.9997], ["Si", 0.1656, 0.8299, 0.0016], ["Si", 0.9997, 0.9971, 0.0015], ["Si", 0.1646, 0.3279, 0.9993], ["Si", 0.3298, 0.6655, 0.9994], ["Si", 0.3331, 0.1632, 0.001], ["Si", 0.5017, 0.4982, 0.0004], ["Si", 0.6663, 0.8271, 0.9997], ["Si", 0.4991, 0.9979, 0.0002], ["Si", 0.6634, 0.3281, 0.9993], ["Si", 0.8315, 0.6646, 0.0015], ["Si", 0.8372, 0.1631, 0.9989], ["C", 0.1662, 0.6647, 0.0144], ["C", 0.3325, 0.9968, 0.0138], ["C", 0.1673, 0.1644, 0.0134], ["C", 0.3322, 0.4976, 0.0112], ["C", 0.5, 0.8309, 0.0117], ["C", 0.4997, 0.3314, 0.0133], ["C", 0.6655, 0.6637, 0.0145], ["C", 0.8313, 0.9956, 0.013], ["C", 0.6695, 0.1643, 0.0121], ["C", 0.8321, 0.496, 0.0117], ["C", 0.9994, 0.831, 0.0134], ["C", 0.0002, 0.3324, 0.0124], ["Si", 0.1667, 0.6661, 0.0526], ["Si", 0.3331, 0.9992, 0.0525], ["Si", 0.1671, 0.1665, 0.0523], ["Si", 0.3327, 0.4994, 0.0515], ["Si", 0.5, 0.833, 0.0517], ["Si", 0.5001, 0.3333, 0.0522], ["Si", 0.6663, 0.6663, 0.0527], ["Si", 0.8323, 0.9991, 0.0521], ["Si", 0.6678, 0.1664, 0.0517], ["Si", 0.8327, 0.4986, 0.0518], ["Si", 0.9999, 0.8331, 0.0525], ["Si", 0.9999, 0.3333, 0.0517], ["C", 0.1667, 0.5, 0.0651], ["C", 0.3333, 0.8333, 0.0651], ["C", 0.1667, 1.0, 0.0651], ["C", 0.3333, 0.3333, 0.0651], ["C", 0.5, 0.6667, 0.0651], ["C", 0.5, 0.1667, 0.0651], ["C", 0.6667, 0.5, 0.0651], ["C", 0.8333, 0.8333, 0.0651], ["C", 0.6667, 1.0, 0.0651], ["C", 0.8333, 0.3333, 0.0651], ["C", 0.0, 0.6667, 0.0651], ["C", 0.0, 0.1667, 0.0651], ["Si", 0.1667, 0.5, 0.1043], ["Si", 0.3333, 0.8333, 0.1043], ["Si", 0.1667, 1.0, 0.1043], ["Si", 0.3333, 0.3333, 0.1043], ["Si", 0.5, 0.6667, 0.1043], ["Si", 0.5, 0.1667, 0.1043], ["Si", 0.6667, 0.5, 0.1043], ["Si", 0.8333, 0.8333, 0.1043], ["Si", 0.6667, 1.0, 0.1043], ["Si", 0.8333, 0.3333, 0.1043], ["Si", 0.0, 0.6667, 0.1043], ["Si", 0.0, 0.1667, 0.1043], ["C", 0.1667, 0.6667, 0.1174], ["C", 0.3333, 0.0, 0.1174], ["C", 0.1667, 0.1667, 0.1174], ["C", 0.3333, 0.5, 0.1174], ["C", 0.5, 0.8333, 0.1174], ["C", 0.5, 0.3333, 0.1174], ["C", 0.6667, 0.6667, 0.1174], ["C", 0.8333, 0.0, 0.1174], ["C", 0.6667, 0.1667, 0.1174], ["C", 0.8333, 0.5, 0.1174], ["C", 0.0, 0.8333, 0.1174], ["C", 0.0, 0.3333, 0.1174], ["Si", 0.1667, 0.6667, 0.1565], ["Si", 0.3333, 0.0, 0.1565], ["Si", 0.1667, 0.1667, 0.1565], ["Si", 0.3333, 0.5, 0.1565], ["Si", 0.5, 0.8333, 0.1565], ["Si", 0.5, 0.3333, 0.1565], ["Si", 0.6667, 0.6667, 0.1565], ["Si", 0.8333, 0.0, 0.1565], ["Si", 0.6667, 0.1667, 0.1565], ["Si", 0.8333, 0.5, 0.1565], ["Si", 0.0, 0.8333, 0.1565], ["Si", 0.0, 0.3333, 0.1565], ["C", 1.0, 0.5, 0.1694], ["C", 0.1667, 0.8333, 0.1694], ["C", 0.0, 0.0, 0.1694], ["C", 0.1667, 0.3333, 0.1694], ["C", 0.3333, 0.6667, 0.1694], ["C", 0.3333, 0.1667, 0.1694], ["C", 0.5, 0.5, 0.1694], ["C", 0.6667, 0.8333, 0.1694], ["C", 0.5, 1.0, 0.1694], ["C", 0.6667, 0.3333, 0.1694], ["C", 0.8333, 0.6667, 0.1694], ["C", 0.8333, 0.1667, 0.1694], ["Si", 1.0, 0.5, 0.2087], ["Si", 0.1667, 0.8333, 0.2087], ["Si", 0.0, 0.0, 0.2087], ["Si", 0.1667, 0.3333, 0.2087], ["Si", 0.3333, 0.6667, 0.2087], ["Si", 0.3333, 0.1667, 0.2087], ["Si", 0.5, 0.5, 0.2087], ["Si", 0.6667, 0.8333, 0.2087], ["Si", 0.5, 1.0, 0.2087], ["Si", 0.6667, 0.3333, 0.2087], ["Si", 0.8333, 0.6667, 0.2087], ["Si", 0.8333, 0.1667, 0.2087], ["C", 0.1667, 0.6667, 0.2217], ["C", 0.3333, 0.0, 0.2217], ["C", 0.1667, 0.1667, 0.2217], ["C", 0.3333, 0.5, 0.2217], ["C", 0.5, 0.8333, 0.2217], ["C", 0.5, 0.3333, 0.2217], ["C", 0.6667, 0.6667, 0.2217], ["C", 0.8333, 0.0, 0.2217], ["C", 0.6667, 0.1667, 0.2217], ["C", 0.8333, 0.5, 0.2217], ["C", 0.0, 0.8333, 0.2217], ["C", 0.0, 0.3333, 0.2217], ["H", 0.1667, 0.6667, 0.2439], ["H", 0.3333, 0.0, 0.2439], ["H", 0.1667, 0.1667, 0.2439], ["H", 0.3333, 0.5, 0.2439], ["H", 0.5, 0.8333, 0.2439], ["H", 0.5, 0.3333, 0.2439], ["H", 0.6667, 0.6667, 0.2439], ["H", 0.8333, 0.0, 0.2439], ["H", 0.6667, 0.1667, 0.2439], ["H", 0.8333, 0.5, 0.2439], ["H", 0.0, 0.8333, 0.2439], ["H", 0.0, 0.3333, 0.2439], ["O", 0.2009, 0.3347, 0.7898], ["O", 0.7477, 0.9776, 0.8486], ["Si", 0.4836, 0.261, 0.6694], ["O", 0.1293, 0.8485, 0.8303], ["Sr", 0.3398, 0.9177, 0.8931], ["O", 0.0601, 0.753, 0.7069], ["O", 0.403, 0.1389, 0.864], ["Si", 0.6457, 0.3052, 0.7495], ["O", 0.8418, 0.9708, 0.6981], ["O", 0.5994, 0.4269, 0.7461], ["Sr", 0.9789, 0.832, 0.9274], ["O", 0.268, 0.697, 0.7268], ["O", 0.995, 0.2316, 0.8512], ["O", 0.1391, 0.3342, 0.5999], ["Sr", 0.6569, 0.6769, 0.7753], ["O", 0.6392, 0.2754, 0.783], ["O", 0.6166, 0.0046, 0.7068], ["O", 0.975, 0.8278, 0.6473], ["O", 0.6982, 0.6472, 0.9215], ["Si", 0.6678, 0.8723, 0.7016], ["Si", 0.1518, 0.2836, 0.7568], ["O", 0.7029, 0.4911, 0.8166], ["O", 0.0218, 0.1245, 0.9205], ["O", 0.479, 0.1498, 0.9208], ["Si", 0.2131, 0.7596, 0.7026], ["O", 0.5071, 0.7269, 0.855], ["Si", 0.4533, 0.5553, 0.8524], ["O", 0.0157, 0.0087, 0.8494], ["O", 0.6484, 0.3158, 0.6003], ["Si", 0.004, 0.3541, 0.612], ["O", 0.1559, 0.8115, 0.9675], ["Sr", 0.4518, 0.8341, 0.6371], ["O", 0.5771, 0.4343, 0.6653], ["O", 0.8575, 0.7354, 0.8456], ["Si", 0.7342, 0.3543, 0.8103], ["O", 0.802, 0.3583, 0.7369], ["Si", 0.7477, 0.5634, 0.8479], ["O", 0.5782, 0.8487, 0.8045], ["O", 0.8594, 0.2042, 0.6021], ["Sr", 0.8147, 0.5246, 0.6995], ["O", 0.3584, 0.1739, 0.6013], ["O", 0.1643, 0.7038, 0.9207], ["O", 0.6651, 0.8002, 0.9658], ["Si", 0.2146, 0.9309, 0.8018], ["O", 0.0023, 0.0078, 0.9674], ["Si", 0.3046, 0.5104, 0.7978], ["O", 0.4268, 0.5061, 0.8192], ["O", 0.9007, 0.8358, 0.7733], ["Sr", 0.0783, 0.9788, 0.689], ["O", 0.8642, 0.1564, 0.9651], ["Sr", 0.1778, 0.2081, 0.88], ["Sr", 0.6188, 0.3961, 0.9013], ["Si", 0.4796, 0.1005, 0.8397], ["O", 0.9162, 0.055, 0.8046], ["O", 0.0147, 0.1149, 0.7558], ["O", 0.4994, 0.0258, 0.6008], ["Sr", 0.6807, 0.6736, 0.637], ["O", 0.8118, 0.4884, 0.8674], ["O", 0.1472, 0.837, 0.6018], ["Si", 0.0052, 0.8387, 0.615], ["O", 0.1002, 0.3848, 0.7428], ["O", 0.0873, 0.8696, 0.8831], ["Si", 0.9133, 0.0748, 0.8377], ["O", 0.3125, 0.1963, 0.6713], ["O", 0.3426, 0.9403, 0.6996], ["O", 0.5256, 0.5144, 0.9664], ["O", 0.2124, 0.574, 0.8107], ["O", 0.3943, 0.5893, 0.7703], ["Si", 0.0072, 0.1523, 0.9519], ["O", 0.1544, 0.0393, 0.7915], ["Si", 0.5053, 0.1746, 0.6121], ["O", 0.208, 0.6788, 0.6719], ["Sr", 0.8955, 0.2156, 0.7154], ["O", 0.9016, 0.4175, 0.8072], ["O", 0.5096, 0.1659, 0.6448], ["O", 0.5849, 0.7796, 0.6741], ["O", 0.3256, 0.6639, 0.6032], ["O", 0.3833, 0.0576, 0.8108], ["Si", 0.6674, 0.6566, 0.9531], ["O", 0.8602, 0.6948, 0.601], ["Si", 0.5837, 0.8767, 0.8367], ["O", 0.4997, 0.4981, 0.6032], ["Si", 0.9884, 0.0004, 0.781], ["O", 0.5923, 0.5333, 0.8612], ["O", 0.4903, 0.9558, 0.8484], ["Si", 0.0223, 0.861, 0.8529], ["O", 0.5208, 0.1269, 0.7418], ["Sr", 0.0453, 0.4714, 0.8484], ["O", 0.6362, 0.3028, 0.9652], ["O", 0.0463, 0.3938, 0.6436], ["Si", 0.1182, 0.4944, 0.6721], ["Si", 0.4893, 0.1549, 0.9533], ["O", 0.2871, 0.2855, 0.7423], ["O", 0.5624, 0.2187, 0.6941], ["Si", 0.504, 0.0647, 0.7097], ["Sr", 0.3075, 0.3687, 0.6375], ["O", 0.3494, 0.1588, 0.9671], ["O", 0.9956, 0.4895, 0.5993], ["O", 0.6442, 0.2294, 0.8336], ["O", 0.2201, 0.8278, 0.7793], ["Sr", 0.3827, 0.532, 0.7195], ["O", 0.1457, 0.2986, 0.9657], ["O", 0.0244, 0.5263, 0.9658], ["O", 0.6113, 0.7764, 0.7298], ["O", 0.3082, 0.6724, 0.9658], ["Sr", 0.4481, 0.8481, 0.7637], ["Sr", 0.0623, 0.567, 0.7663], ["O", 0.494, 0.0148, 0.9664], ["O", 0.3163, 0.4578, 0.8709], ["O", 0.2381, 0.4508, 0.6788], ["O", 0.654, 0.8346, 0.6044], ["Sr", 0.4, 0.2768, 0.7844], ["Si", 0.1655, 0.6731, 0.9524], ["O", 0.8173, 0.6696, 0.9677], ["O", 0.9765, 0.4411, 0.6905], ["O", 0.0093, 0.9835, 0.6015]]}, "definitions": "The barrier for holes is the channel's valence edge less the insulator's, and that for electrons is the insulator's conduction edge less the channel's. By our own rule, the glass's valence edge passes over one filled level for every 20 anions, which in oxides usually puts it 0.2 to 0.7 eV under the highest, and with nitrogen can put it further. Its conduction edge passes over up to as many empty levels that are spread over fewer than ten atoms.", "run_times": ["r²SCAN and HSE06 on the channel's crystal (8 atoms): 8 s on 16 vCPUs (Intel Xeon).", "melt, quench and vibrations of the glass with PET-MAD, 6 runs (112 atoms): 1,061 to 1,990 s each on 4 vCPUs (AMD EPYC, Intel Xeon).", "r²SCAN relaxation of the glass in the DFT code, 6 runs (112 atoms): 178 to 519 s each on 16 vCPUs (AMD EPYC, Intel Xeon).", "levels of the glass in the DFT code, once with HSE06 and twice with dielectric-dependent PBE0, 6 runs (112 atoms): 252 to 807 s each on 16 vCPUs (AMD EPYC).", "melt and quench of the insulator on the channel with PET-MAD, 10 runs (284 atoms): 754 to 1,979 s each on 16 vCPUs (AMD EPYC, Intel Xeon).", "r²SCAN relaxation of the stack in the DFT code, 10 runs (380 atoms): 244 to 595 s each on 16 vCPUs (AMD EPYC, Intel Xeon)."]}